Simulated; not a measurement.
{"formula": "PbTeO3", "space_group": "P4_1", "property": "point defect", "of": {"defect": "Sb on Te's site"}, "method": {"name": "DD-RSH-CAM supercell at one k-point, with the atoms held where r²SCAN left them after a search in PBEsol, and corrected for its size", "program": "Our DFT code for the hybrid's energies, with VASP 6.6.1 for the search and the defect's orbitals, our DFT code for the band gap and the permittivities, and pydefect 0.10.1 for the correction", "known_error": "Seventeen donors' levels were 0.19 eV from measured ones on average, but the six deeper than 0.1 eV were 0.4 off and the worst 1.7. Those checks against measurement, and any on this hybrid's levels in the notes, took its energies from VASP, and weren't repeated with our DFT code's, which are used here."}, "notes": ["Charges from +3 to −1 were calculated, in a supercell of 80 atoms whose images lie 10.7 Å apart. There, at one mean-value k-point, away from Γ, VASP relaxed 14 defect structures with PBEsol, and then, with r²SCAN, the best at each charge that the defect held. A relaxation stops, often at its first step in the second functional, once it is predicted to gain under 4 meV more in the first or 8 meV in the second, and that gain is counted. One that runs out of steps may have up to 50 meV left. The size correction (after Kumagai and Oba) uses a static permittivity of 22 to 28 by axis.", "This Sb has no valence electron left to give once the defect's charge is +1, so at +3 the further holes are on the host's atoms. Only the nearest neighbours are listed, so longer bonds may be left out.", "The remaining notes are on the crystal's structure and ground state.", "The gap in r²SCAN is typically 20 to 30% too narrow, by our tests.", "With spin–orbit coupling a gap in r²SCAN is usually too narrow, so it needn't be nearer the real one than the gap without."], "caution": "Some of these results are doubtful; see the notes after them.", "structure": {"cell": {"a": 5.363, "c": 11.998}, "sites": [["Pb", "4a", 0.2442, 0.2441, 0], ["Te", "4a", 0.2497, 0.2562, 0.4913], ["O", "4a", 0.018, 0.6143, 0.3387], ["O", "4a", 0.0634, 0.8801, 0.9521], ["O", "4a", 0.1215, 0.4773, 0.5976]], "relaxed_in": "r²SCAN", "starting_structure": "a calculated one from the Materials Project"}, "values": {"host_band_gap_eV": 4.59, "stable_charges": [3, 1, -1], "transition_levels": [{"charges": "+3/+1", "above_valence_band_eV": 1.04, "below_conduction_band_eV": 3.55}, {"charges": "+1/-1", "above_valence_band_eV": 2.16, "below_conduction_band_eV": 2.43}]}, "ground_state": {"method": "r²SCAN", "program": "our DFT code", "energy_above_hull_meV_per_atom": 0, "magnetic_order": "none"}, "notes_on_the_results": {"notes": ["VASP then ran DD-RSH-CAM on six of the defect's structures and on the perfect cell, with the atoms held. Those are the states that were stable in r²SCAN or might become so, and the hybrid hasn't tested any other charge. The valence-band top is the perfect cell's highest level, moved by r²SCAN's step from its k-point to the true top, and the gap of 4.6 eV is DD-RSH-CAM's by our DFT code. These values leave out spin–orbit coupling, which narrows the ground state's gap by 0.19 eV. DD-RSH-CAM's share of exact exchange falls from 100% at short range to 20% at long range, which is the inverse of the crystal's electronic permittivity, and is half way between at 0.4 Å. Our DFT code then ran each of VASP's DD-RSH-CAM supercells again, with its own PAW files, starting from VASP's spins, and sought no other spin. The hybrid's energies and forces, the potentials for its size corrections and the perfect cell's levels are all our DFT code's. VASP's runs give only the shapes and heights of the defect's orbitals, which decide whether a state counts, and the atoms' shares of the spin.", "As the Fermi level rises through the gap, the defect's charge goes from +3 to +1, then −1. (+3/+1) lies 1.04 eV above the valence-band top and 3.55 eV below the conduction-band bottom. It takes more than one electron at once (negative U), and there the charge +2 lies 0.26 eV higher. (+1/−1) lies 2.16 eV above the valence-band top and 2.43 eV below the conduction-band bottom. It takes more than one electron at once (negative U), and there the charge 0 lies 0.54 eV higher.", "Counting from the valence-band top, the study from r²SCAN's energies, in HSE06's gap of 3.8 eV, has (+3/+1) at 0.54 eV; (+1/−1) at 1.50 eV. That puts (+3/+1) 3.29 eV and (+1/−1) 2.32 eV below HSE06's conduction-band bottom. That study's figures are by VASP.", "At a charge of −1, it has 3 O at 1.97 Å, where Te had 3 O at 1.88 Å. At a charge of +1, it has 5 O at 1.90 to 2.09 Å, where Te had 3 O at 1.88 Å, and lies 0.4 Å off the site, and 2 O atoms have moved 0.9 Å towards the defect's site. At a charge of +3, it has 5 O at 1.88 to 2.10 Å, where Te had 3 O at 1.88 Å, and lies 0.7 Å off the site, and 2 O atoms have moved 1.1 to 1.3 Å off their sites.", "At a charge of −1, DD-RSH-CAM leaves a force of 1.3 eV/Å, net of any in the perfect cell, on an atom, so that state might gain up to some tenths of an eV by relaxing.", "In the study in r²SCAN, the last hole at a charge of +3 is bound hardly more deeply, if at all, than one that traps itself in the perfect crystal, which gains 0.41 eV with its self-interaction avoided. So it may belong or pass to the host, and that charge may not be stable. In our tests on nine oxides of Zn, Cd or main-group metals, DD-RSH-CAM's gap was always wider than the measured one, by 0.7 eV on average. So this gap may be too wide, and levels may lie nearer one edge or both than is given."]}, "run_times": {"this_property": ["Our DFT code, r²SCAN DFPT permittivity and Born charges with their ground state (20 atoms, 36 k-points, further k-points of its own for the field's response): 1.7 min on 4 vCPUs (Intel Xeon Platinum 8259CL).", "Our DFT code, RPA@r²SCAN dielectric matrix at one q-point with its ground state (20 atoms, 2 k-points, 1,440 empty bands, 150 eV screening cutoff): 54 s on 16 vCPUs (Intel Xeon).", "Our DFT code, DD-RSH-CAM single point (20 atoms, 16 k-points): 61 s on 16 vCPUs (AMD EPYC).", "Our DFT code, DD-RSH-CAM's screened stand-in single point with band energies (20 atoms, 16 k-points, bands at 3 k-points): 1.7 min on 16 vCPUs (Intel Xeon).", "Our DFT code, r²SCAN single point (20 atoms, 36 k-points): 16 s on 4 vCPUs (Intel Xeon 6975P-C).", "Our DFT code, HSE06 single point with band energies (20 atoms, 16 k-points, bands at 3 k-points): 86 s on 16 vCPUs (Intel Xeon).", "Our DFT code, r²SCAN single point with band energies (20 atoms, 64 k-points, bands at 4 k-points): 12 s on 4 vCPUs (AMD EPYC 9R45).", "Our DFT code, r²SCAN DFPT Γ-point phonons, permittivity and Born charges with their ground state (20 atoms, 36 k-points, further k-points of its own for the field's response): 4.5 min on 4 vCPUs (Intel Xeon Platinum 8375C).", "pydefect, finite-size charge corrections, 30 runs: 2 to 4 s each on 4 vCPUs (AMD EPYC), summing to 78 s.", "Our DFT code, DD-RSH-CAM single point of a supercell, 7 runs (80 atoms, 1 k-point): from 11 min to 59 min (spin-polarised) on 4 vCPUs (Intel Xeon), summing to 2.9 h.", "Its runs, timed or not, include those on the perfect crystal, and the semilocal search for the defect's structures."]}}